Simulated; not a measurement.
{"formula": "FeCoIr2", "space_group": "I-4m2", "property": "relaxed structure and formation energy", "method": {"name": "r²SCAN", "program": "dft", "known_error": "On magnetic metals in our tests, it missed measured formation enthalpies by 0.08 eV per atom and volumes by 2% on average. Its competing phases and elements may have used any of our builds. Put on one zero, their energies agreed within 0.13 meV per atom in nine of ten, but about one magnetic run in fifty ended in another state."}, "notes": ["A learned potential took the relaxation's first steps, and DFT finished it. No distortion of lower symmetry was looked for, except any that an order of spins or orbitals brings, so the crystal may be unstable against one.", "The values with spin–orbit coupling rest on a further run, with no atom moved and the spins started along c. All the others leave it out.", "The hull is built from a list of measured and predicted phases of these elements, in the same method. Most of those were relaxed by a learned potential and then loosely by DFT, which in a few left the potential's cell as it was.", "In our tests the cohesive energies of 22 transition metals missed by 0.4 eV per atom on average, and a compound carries its elements' errors in proportion.", "The states at the Fermi level are averaged over about 0.1 eV.", "A label such as Ir1 counts that element's sites, in the structure's order.", "The formation energy is relative to ferromagnetic bcc Fe, ferromagnetic fcc Co (lower in r²SCAN than its usual form) and fcc Ir.", "Our list of phases has no other structure of this formula, so none was compared.", "r²SCAN puts the magnetic metals Cr, Fe and Co too low in energy beside many of their compounds, so one that has been made can seem unstable, most of all where that element is among its competing phases. In our tests, the formation energies of CoSb, Co₂P, Zr₂Co, HfCo₂, FeGe, FeSi and Cr₃Si lay about 0.1 to 0.2 eV per atom above measured ones, but those of Pt's alloys with Cr or Fe (CrPt₃, FePt, FePt₃ and Fe₃Pt) lay about as far below.", "r²SCAN can give a metal moments that are too large, or that the real one lacks, and can choose the wrong order."], "caution": "Some of these results are doubtful; see the notes after them.", "values": {"formation_energy_eV_per_atom": -0.018, "energy_above_hull_meV_per_atom": 101, "cohesive_energy_eV_per_atom": 5.93, "band_gap_eV": 0.0, "states_at_fermi_level_per_eV_per_atom": 0.88, "unenhanced_sommerfeld_coefficient_mJ_per_K2_per_mol_of_atoms": 2.08, "density_g_per_cm3": 16.06, "volume_Å3_per_atom": 12.9, "magnetic_order": "ferromagnetic", "kind_of_order_is_decided_in_this_method": false, "net_moment_μB_per_formula_unit": 4.75, "formation_energy_with_spin_orbit_eV_per_atom": -0.027, "band_gap_with_spin_orbit_eV": 0.0, "states_at_fermi_level_with_spin_orbit_per_eV_per_atom": 0.89, "dimensions_of_bonding": 3, "is_polar": false, "nearest_neighbours_Å": {"Co–Ir": 2.62, "Fe–Ir": 2.62}, "neighbours": {"Fe": "8 Ir (4 at 2.62 and 4 at 2.64 Å) and 4 Co at 2.64 Å [cuboctahedron]", "Co": "8 Ir (4 at 2.62 and 4 at 2.64 Å) and 4 Fe at 2.64 Å [cuboctahedron]", "Ir1": "4 Fe at 2.62 Å, 4 Co at 2.64 Å and 4 Ir at 2.64 Å [cuboctahedron]", "Ir2": "4 Co at 2.62 Å, 4 Fe at 2.64 Å and 4 Ir at 2.64 Å [cuboctahedron]"}, "shortest_distances_of_other_pairs_Å": {"Fe–Fe": 3.71, "Co–Co": 3.71}, "lowest_mixture_of_other_formulas": [{"formula": "FeIr7", "space_group": "Fm-3m", "share_of_atoms": 0.571, "formation_energy_eV_per_atom": -0.071, "structure_is_from": "Alexandria"}, {"formula": "Fe3Co4", "space_group": "I4/mmm", "share_of_atoms": 0.417, "formation_energy_eV_per_atom": -0.189, "structure_is_from": "Alexandria"}, {"formula": "Co", "share_of_atoms": 0.012}], "energy_above_that_mixture_meV_per_atom": 101}, "structure": {"cell": {"a": 3.71, "c": 7.499}, "sites": [["Fe", "2a", 0, 0, 0], ["Co", "2c", 0, 0.5, 0.25], ["Ir", "2b", 0, 0, 0.5], ["Ir", "2d", 0, 0.5, 0.75]], "relaxed_in": "r²SCAN", "before_relaxation": {"source": "a calculated one from the Alexandria database", "space_group": "I-4m2", "cell": {"a": 3.702, "c": 7.536}, "sites": [["Fe", "2a", 0, 0, 0], ["Co", "2c", 0, 0.5, 0.25], ["Ir", "2b", 0, 0, 0.5], ["Ir", "2d", 0, 0.5, 0.75]]}}, "notes_on_the_results": {"notes": ["The magnetic order is undecided, since the lowest states are too close to rank with confidence."]}, "run_times": {"relaxation_and_ground_state": ["The learned potential PET-OMat, first guess at the structure, which DFT may not use (4 atoms): 10 s on 4 vCPUs (AMD EPYC).", "r²SCAN single point, 8 runs: from 7 s (4 atoms, 864 k-points, light settings) to 33 s (8 atoms, 432 k-points, spin-polarised, light settings) on 4 vCPUs (AMD EPYC), summing to 1.8 min.", "r²SCAN single point, 9 runs (spin-polarised): from 10 s (16 atoms, 243 k-points, light settings) to 83 s (16 atoms, 1,200 k-points) on 16 vCPUs (AMD EPYC), summing to 4.2 min.", "r²SCAN relaxation (4 atoms, 800 k-points, spin-polarised, 7 steps): 25 s on 4 vCPUs (AMD EPYC).", "r²SCAN relaxation, 5 runs (spin-polarised): from 21 s (4 atoms, 3,888 k-points, 5 steps) to 29 s (8 atoms, 400 k-points, 6 steps) on 16 vCPUs (AMD EPYC), summing to 2.2 min.", "r²SCAN single point with band energies (4 atoms, 4,800 k-points, bands at 336 k-points, spin-polarised): 21 s on 16 vCPUs (AMD EPYC).", "r²SCAN single point with density of states (4 atoms, 3,456 k-points, spin-polarised): 21 s on 16 vCPUs (AMD EPYC).", "r²SCAN+SOC single point with density of states (4 atoms, 3,456 k-points): 40 s on 16 vCPUs (AMD EPYC).", "Together these used 2.2 vCPU-hours."]}}